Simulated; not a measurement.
{"formula": "AgPbMnBr6", "space_group": "P312", "property": "band gap", "method": {"name": "HSE06, without phonons or spin–orbit coupling", "program": "dft", "known_error": "In our tests HSE06 and r²SCAN disagreed on which magnets are half-metals, as on Co₂MnSi and Co₂FeSi, and we have no test of one spin's gap against measurement."}, "notes": ["HSE06 exaggerates a metal's splitting of the spins, and can make a half-metal of one that really has no such gap, or no moments.", "The calculation keeps the crystal's symmetry, so it could miss a gap that needs orbitals or charges to order, or atoms to pair.", "The remaining notes are on the crystal's structure and ground state.", "r²SCAN+U+rVV10 can choose the wrong magnetic order, or give one to a crystal that really has none."], "caution": "The crystal's structure or ground state is in some doubt; see the notes after the results.", "values": {"band_gap_eV": 0.0, "gap_of_one_spin_eV": 3.8, "sizes_of_the_largest_moments_within_atomic_spheres_μB": {"Mn": 4.53, "Ag": 0.21}}, "structure": {"cell": {"a": 6.898, "c": 6.459}, "sites": [["Ag", "1a", 0, 0, 0], ["Pb", "1d", "1/3", "2/3", 0.5], ["Mn", "1e", "2/3", "1/3", 0], ["Br", "6l", 0.3403, 0.0275, 0.761]], "relaxed_in": "r²SCAN+U+rVV10 (U = 1.7 eV on Mn)", "starting_structure": "a calculated one from the Alexandria database"}, "ground_state": {"method": "r²SCAN+U+rVV10", "program": "dft", "energy_above_hull_meV_per_atom": 54, "band_gap_eV": 0.0, "band_gap_with_spin_orbit_eV": 0.0, "magnetic_order": "ferromagnetic"}, "notes_on_the_results": {"notes": ["It is a half-metal in HSE06: the minority spin has a gap of 3.80 eV, with the Fermi level about 0.1 eV above the gap's lower edge.", "In r²SCAN+U+rVV10 it isn't a half-metal.", "The remaining notes are on the crystal's structure and ground state.", "The crystal comes out as a metal with its U, which suits insulators: a U favours moments, and an order of charges or orbitals that would open a gap can be missed."]}, "run_times": {"this_property": ["HSE06 single point with band energies (9 atoms, 80 k-points, bands at 8 k-points, spin-polarised): 1.8 min on 16 vCPUs (Intel Xeon).", "HSE06 single point with band energies (9 atoms, 80 k-points, bands at 8 k-points, spin-polarised): 2.7 min on 32 vCPUs (Intel Xeon).", "PBEsol+U single point, 2 runs (9 atoms, 12 k-points, spin-polarised): 8 s each on 4 vCPUs (Intel Xeon).", "PBEsol+U search for the lowest filling of the orbitals (9 atoms, 12 k-points, spin-polarised, light settings): 7 s on 4 vCPUs (Intel Xeon).", "Together these used 1.9 vCPU-hours."]}}